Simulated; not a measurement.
{"formula": "Na2SrBr2Cl2", "space_group": "C2/m", "property": "orbital make-up of the electronic states", "method": {"name": "r²SCAN+rVV10, with Löwdin's projections of the states", "program": "our DFT code", "known_error": "In our tests on 61 crystals, our DFT code and VASP agreed within 0.05 eV on a centre and 1 point on a share nine times in ten, but another choice of orbitals often changes a share by 10 to 60% of itself, and typically moves a centre by 0.1 eV, or by 0.3 for an early metal's d and 0.7 for a metal's p."}, "notes": ["Our DFT code projects the states on free atoms' orbitals, made orthogonal by Löwdin's method, and our own script averages over energy, so counts and shares are approximate.", "A shell's centre is the mean energy of the middle 80% of its filled states, over all its element's atoms, and its marks are the means around their 10% and 90% points. Its count includes its share of the bonds, so a formally empty shell has one too.", "Energies are from the valence-band top, and states are counted down to −17 eV. A shell may have gaps between its marks, so its centre is a mean and needn't be a level. Weight in a distant band can pull a mark far out, and the centre too.", "The shares of the highest filled and the lowest empty state are means over any states that are degenerate with them. Those within 0.3 eV can differ, since a flatter band nearby can outweigh that state.", "The empty d shell of Sr is projected on for the shares, and not for the counts.", "The d shell of Sr is wide enough to take in part of the neighbours' states, so its weight in the filled states can be too high.", "These states are calculated without spin–orbit coupling, which would split Br 4p.", "The remaining notes are on the crystal's structure and ground state.", "The gap of a halide in r²SCAN+rVV10 is typically 25 to 35% too narrow, by our tests."], "caution": "Some of these results are doubtful; see the notes after them.", "values": {"filled_shells": {"Br 4p": {"electrons_per_atom": 5.8, "centre_eV": -0.87, "lower_mark_eV": -1.8, "upper_mark_eV": -0.2}, "Cl 3p": {"electrons_per_atom": 5.8, "centre_eV": -2.16, "lower_mark_eV": -2.8, "upper_mark_eV": -1.4}}, "shares_within_0.3_eV_of_the_valence_band_top_percent": {"Br 4p": 96, "Cl 3p": 2, "Sr 4d": 1, "the rest": 1}, "shares_within_0.3_eV_of_the_conduction_band_bottom_percent": {"Sr 4d": 16, "Cl 3p": 1, "Br 4p": 1, "the rest": 82}, "shares_of_the_highest_filled_state_percent": {"Br 4p": 97, "Cl 3p": 2, "the rest": 1}, "shares_of_the_lowest_empty_state_percent": {"Sr 4d": 2, "the rest": 98}}, "structure": {"cell": {"a": 14.787, "b": 4.233, "c": 6.914, "beta": 111.83}, "sites": [["Na", "4i", 0.2754, 0, 0.2859], ["Sr", "2a", 0, 0, 0], ["Br", "4i", 0.1215, 0, 0.4561], ["Cl", "4i", 0.3626, 0, 0.9982]], "relaxed_in": "r²SCAN+rVV10", "starting_structure": "a calculated one from the Alexandria database"}, "ground_state": {"method": "r²SCAN+rVV10", "program": "our DFT code", "energy_above_hull_meV_per_atom": 92, "magnetic_order": "none"}, "notes_on_the_results": {"notes": ["The rest of the states lies in shells that aren't named, such as most elements' outer s, or in no orbital, as between the atoms. At the conduction-band bottom it is so large that the named shells are a poor description. Most metals' empty p shells aren't projected on, so their neighbours' counts and shares take in part of that weight.", "The remaining notes are on the crystal's structure and ground state.", "The crystal's relaxation began in space group P-1 with 7 atoms in the primitive cell, and ended within 0.03 Å of the higher symmetry of space group C2/m."]}, "run_times": {"this_property": ["Our DFT code, r²SCAN+rVV10 single point with density of states, 2 runs (7 atoms, 96 k-points, 1,008-point k-mesh for the density of states): 33 s each on 16 vCPUs (Intel Xeon).", "Of these, the runs added for the analysis of the shells (methods run: r²SCAN+rVV10) used 8.8 vCPU-minutes.", "Of these, the runs added for the analysis of the band edges (methods run: r²SCAN+rVV10) used 8.8 vCPU-minutes.", "A calculation may also rest on runs that weren't added for it."]}}